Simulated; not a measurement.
{"formula": "Nb", "space_group": "P6_3/mmc", "property": "electric field gradients and quadrupole couplings", "method": {"name": "r²SCAN", "program": "dft", "known_error": "In our tests on 74 crystals, 83 quadrupole couplings of various elements lay typically 10% from the measured ones, and within 25% four times in five, though small ones can be far off."}, "notes": ["The gradients are for atoms at rest. Vzz is the tensor's principal value of largest size. A coupling is the size of eQVzz/h, for the isotope's tabulated quadrupole moment Q (Stone, IAEA, INDC(NDS)-0833, 2021). A site's number counts its element's sites in the structure's order."], "caution": "Some of these results are doubtful; see the notes after them.", "values": {"sites": {"Nb1": {"Vzz_1e21_V_per_m2": 17.0, "asymmetry": 0.0, "Vzz_axis": "along c", "isotope": "93Nb", "quadrupole_coupling_size_MHz": 131, "highest_NQR_line_MHz": 21.9}, "Nb2": {"Vzz_1e21_V_per_m2": 1.6, "asymmetry": 0.0, "Vzz_axis": "along c (towards a neighbouring Nb)", "isotope": "93Nb", "quadrupole_coupling_size_MHz": 12.4, "highest_NQR_line_MHz": 2.06}, "Nb3": {"Vzz_1e21_V_per_m2": 8.16, "asymmetry": 0.73, "Vzz_axis": "at right angles to c", "isotope": "93Nb", "quadrupole_coupling_size_MHz": 63.2, "highest_NQR_line_MHz": 10.1}}}, "structure": {"cell": {"a": 5.477, "c": 8.65}, "sites": [["Nb", "2a", 0, 0, 0], ["Nb", "4f", "1/3", "2/3", 0.062], ["Nb", "6h", 0.8292, 0.6584, 0.25]], "relaxed_in": "r²SCAN", "starting_structure": "a calculated one from the Alexandria database"}, "ground_state": {"method": "r²SCAN", "program": "dft", "energy_above_hull_meV_per_atom": 143, "magnetic_order": "none"}, "notes_on_the_results": {"notes": ["At Nb2, a coarser mesh of k-points changes the gradient by 6%.", "At Nb3, a coarser mesh of k-points changes the gradient by 6%.", "By Löwdin's projections, Nb1's d orbitals hold 4.42 electrons, and dxy + dx²−y² − (dxz + dyz)/2 − dz² is −0.24, with z along the axis of Vzz; Nb2's d orbitals hold 4.07 electrons, and dxy + dx²−y² − (dxz + dyz)/2 − dz² is +0.05, with z along the axis of Vzz; Nb3's d orbitals hold 4.40 electrons, and dxy + dx²−y² − (dxz + dyz)/2 − dz² is −0.10, with z along the axis of Vzz. These counts move charge from anions to cations, so they compare only between sites with like neighbours, and to about 0.03 electron. A positive imbalance makes Vzz more positive, but uneven p orbitals, which aren't counted, often outweigh it.", "The remaining notes are on the crystal's structure and ground state.", "Another structure of this formula, a measured one (COD 9008546) in space group Im-3m, lies 143 meV per atom below the crystal."]}, "run_times": {"this_property": ["r²SCAN single point with electric field gradients (12 atoms, 1,152 k-points): 9 s on 16 vCPUs (AMD EPYC).", "r²SCAN single point with electric field gradients (12 atoms, 486 k-points): 12 s on 4 vCPUs (AMD EPYC).", "r²SCAN single point (12 atoms, 486 k-points): 21 s on 4 vCPUs (AMD EPYC).", "Together these used 4.6 vCPU-minutes."]}}